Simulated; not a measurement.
{"formula": "Y2Cu2O5", "space_group": "C2/m", "property": "electric field gradients and quadrupole couplings", "method": {"name": "r²SCAN+U (U = 3 eV on Cu)", "program": "dft", "known_error": "In our tests on 74 crystals, none a known magnet or with a U, 83 quadrupole couplings lay typically 10% from the measured ones, but small ones can be far off, and in four salts with nearly degenerate d orbitals Fe's Mössbauer splittings were mostly 1.6 to 3 times too large."}, "notes": ["The gradients are for atoms at rest. Vzz is the tensor's principal value of largest size. A coupling is the size of eQVzz/h, for the isotope's tabulated quadrupole moment Q (Stone, IAEA, INDC(NDS)-0833, 2021). A site's number counts its element's sites in the structure's order.", "The gradients are those of the magnetic state, whose order, uneven filling of the orbitals or slight distortion can give a site a gradient or an asymmetry that the structure's symmetry forbids. Where it makes a site's atoms differ, the largest is given. An NQR line leaves out the hyperfine field of that order, which would split it.", "The remaining notes are on the crystal's structure and ground state.", "In our tests on ten oxides and oxychlorides of divalent Cu, the gap in r²SCAN with a U missed measured ones by 0.4 eV on average, and was from 1.0 too narrow to 0.4 too wide.", "r²SCAN+U can choose the wrong magnetic order, or give one to a crystal that really has none."], "caution": "The crystal's structure or ground state is in some doubt; see the notes after the results.", "structure": {"cell": {"a": 12.291, "b": 3.897, "c": 4.915, "beta": 111.65}, "sites": [["Y", "4i", 0.382, 0, 0.0991], ["Cu", "4i", 0.1053, 0, 0.3983], ["O", "2a", 0, 0, 0], ["O", "4i", 0.1903, 0, 0.8052], ["O", "4i", 0.4092, 0, 0.6243]], "relaxed_in": "r²SCAN+U (U = 3 eV on Cu)", "starting_structure": "a calculated one from the Alexandria database"}, "values": {"sites": {"Y": {"Vzz_1e21_V_per_m2": 5.26, "asymmetry": 0.41}, "Cu": {"Vzz_1e21_V_per_m2": -3.57, "asymmetry": 0.78, "Vzz_axis": "at 88° to its shortest bond (to O)", "isotope": "63Cu", "quadrupole_coupling_size_MHz": 19.0, "highest_NQR_line_MHz": 10.4}, "O1": {"Vzz_1e21_V_per_m2": 10.1, "asymmetry": 0.23, "isotope": "17O", "quadrupole_coupling_size_MHz": 6.27, "highest_NQR_line_MHz": 1.86}, "O2": {"Vzz_1e21_V_per_m2": 5.68, "asymmetry": 0.18, "isotope": "17O", "quadrupole_coupling_size_MHz": 3.51, "highest_NQR_line_MHz": 1.05}, "O3": {"Vzz_1e21_V_per_m2": 9.62, "asymmetry": 0.3, "isotope": "17O", "quadrupole_coupling_size_MHz": 5.95, "highest_NQR_line_MHz": 1.75}}}, "ground_state": {"method": "r²SCAN+U", "program": "dft", "energy_above_hull_meV_per_atom": 69, "magnetic_order": "antiferromagnetic"}, "notes_on_the_results": {"notes": ["By Löwdin's projections, Cu's d orbitals hold 9.34 electrons, and dxy + dx²−y² − (dxz + dyz)/2 − dz² is −0.52, with z along the axis of Vzz. These counts move charge from anions to cations, so they compare only between sites with like neighbours, and to about 0.03 electron. A positive imbalance makes Vzz more positive, but uneven p orbitals, which aren't counted, often outweigh it.", "The remaining notes are on the crystal's structure and ground state.", "Another structure of this formula, a measured one (COD 1539599) in space group Pna2_1, lies 49 meV per atom below the crystal.", "The electrons with a U may settle in several states, and this is the lowest that a search found in this cell."]}, "run_times": {"this_property": ["r²SCAN+U single point with electric field gradients (18 atoms, 180 k-points, spin-polarised): 32 s on 16 vCPUs (AMD EPYC).", "r²SCAN+U single point (18 atoms, 180 k-points, spin-polarised): 39 s on 16 vCPUs (AMD EPYC).", "Together these used 19 vCPU-minutes."]}}